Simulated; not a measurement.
{"formula": "NbO2F", "space_group": "Imma", "property": "electric field gradients and quadrupole couplings", "method": {"name": "r²SCAN", "program": "dft", "known_error": "In our tests on 74 crystals, 83 quadrupole couplings of various elements lay typically 10% from the measured ones, and within 25% four times in five, though small ones can be far off."}, "notes": ["The gradients are for atoms at rest. Vzz is the tensor's principal value of largest size. A coupling is the size of eQVzz/h, for the isotope's tabulated quadrupole moment Q (Stone, IAEA, INDC(NDS)-0833, 2021). A site's number counts its element's sites in the structure's order.", "The remaining notes are on the crystal's structure and ground state.", "The gap in r²SCAN is typically 20 to 30% too narrow, by our tests."], "caution": "Some of these results are doubtful; see the notes after them.", "structure": {"cell": {"a": 7.622, "b": 16.919, "c": 5.669}, "sites": [["Nb", "4e", 0, 0.25, 0.3202], ["Nb", "8h", 0, 0.0826, 0.7709], ["O", "4a", 0, 0, 0], ["O", "4c", 0.25, 0.25, 0.25], ["O", "8g", 0.25, 0.5797, 0.25], ["O", "8h", 0, 0.1664, 0.5264], ["F", "4b", 0, 0, 0.5], ["F", "8h", 0, 0.1647, 0.0153]], "relaxed_in": "r²SCAN", "starting_structure": "a calculated one from the Materials Project"}, "values": {"sites": {"Nb1": {"Vzz_1e21_V_per_m2": -16.0, "asymmetry": 0.34, "Vzz_axis": "along a (towards a neighbouring O)", "isotope": "93Nb", "quadrupole_coupling_size_MHz": 124, "highest_NQR_line_MHz": 20.4}, "Nb2": {"Vzz_1e21_V_per_m2": 22.1, "asymmetry": 0.49, "Vzz_axis": "towards a neighbouring F", "isotope": "93Nb", "quadrupole_coupling_size_MHz": 171, "highest_NQR_line_MHz": 28.0}, "O1": {"Vzz_1e21_V_per_m2": -2.58, "asymmetry": 0.86, "isotope": "17O", "quadrupole_coupling_size_MHz": 1.59, "highest_NQR_line_MHz": 0.431}, "O2": {"Vzz_1e21_V_per_m2": 3.63, "asymmetry": 0.38, "isotope": "17O", "quadrupole_coupling_size_MHz": 2.25, "highest_NQR_line_MHz": 0.656}, "O3": {"Vzz_1e21_V_per_m2": -1.41, "asymmetry": 0.8, "isotope": "17O", "quadrupole_coupling_size_MHz": 0.876, "highest_NQR_line_MHz": 0.24}, "O4": {"Vzz_1e21_V_per_m2": -2.33, "asymmetry": 0.3, "isotope": "17O", "quadrupole_coupling_size_MHz": 1.44, "highest_NQR_line_MHz": 0.425}, "F1": {"Vzz_1e21_V_per_m2": 11.5, "asymmetry": 0.26}, "F2": {"Vzz_1e21_V_per_m2": 9.89, "asymmetry": 0.19}}}, "ground_state": {"method": "r²SCAN", "program": "dft", "energy_above_hull_meV_per_atom": 78, "magnetic_order": "none"}, "notes_on_the_results": {"notes": ["By Löwdin's projections, Nb1's d orbitals hold 2.96 electrons, and dxy + dx²−y² − (dxz + dyz)/2 − dz² is −0.09, with z along the axis of Vzz; Nb2's d orbitals hold 2.86 electrons, and dxy + dx²−y² − (dxz + dyz)/2 − dz² is +0.22, with z along the axis of Vzz. These counts move charge from anions to cations, so they compare only between sites with like neighbours, and to about 0.03 electron. A positive imbalance makes Vzz more positive, but uneven p orbitals, which aren't counted, often outweigh it.", "Where the asymmetry is near 1, Vzz's sign and axis say little.", "The remaining notes are on the crystal's structure and ground state.", "The crystal lies 78 meV per atom above another structure of this formula, one from our own calculations in space group P3_121."]}, "run_times": {"this_property": ["r²SCAN single point with electric field gradients (24 atoms, 120 k-points): 6 s on 16 vCPUs (AMD EPYC).", "r²SCAN single point (24 atoms, 120 k-points): 7 s on 16 vCPUs (AMD EPYC).", "Together these used 3.5 vCPU-minutes."]}}